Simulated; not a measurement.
{"formula": "Rb2LiCaCl5", "space_group": "Cmc2_1", "property": "Bader charges", "method": {"name": "r²SCAN+rVV10, with Bader's analysis of the density", "program": "our DFT code", "known_error": "In our tests on over 100 crystals, our DFT code's and VASP's mean charges of an element differed by 0.01 e in the median, and by about 0.3 e at most, in perchlorates, where our DFT code's match a calculation with all the electrons."}, "notes": ["A Bader charge is not an oxidation state: in a salt it's usually smaller, and in an alloy it also counts how the atoms share the space.", "Our own script averages the atoms' charges, and gives any maximum of the density on a bond between two like atoms of a non-metal or metalloid to those atoms.", "The remaining notes are on the crystal's structure and ground state.", "The gap of a halide in r²SCAN+rVV10 is typically 25 to 35% too narrow, by our tests."], "values": {"mean_charges_e": {"Rb": 0.86, "Li": 0.9, "Ca": 1.59, "Cl": -0.84}, "mean_basin_volumes_Å3": {"Rb": 27.2, "Li": 3.8, "Ca": 13.2, "Cl": 35.9}}, "structure": {"cell": {"a": 4.177, "b": 18.342, "c": 13.104}, "sites": [["Rb", "4a", 0, 0.1065, 0], ["Rb", "4a", 0, 0.1286, 0.3689], ["Li", "4a", 0, 0.4481, 0.2405], ["Ca", "4a", 0, 0.2049, 0.6654], ["Cl", "4a", 0, 0.0559, 0.652], ["Cl", "4a", 0, 0.288, 0.0281], ["Cl", "4a", 0, 0.3138, 0.3031], ["Cl", "4a", 0, 0.3494, 0.6811], ["Cl", "4a", 0, 0.5011, 0.3966]], "relaxed_in": "r²SCAN+rVV10", "starting_structure": "a calculated one from the Alexandria database"}, "ground_state": {"method": "r²SCAN+rVV10", "program": "our DFT code", "energy_above_hull_meV_per_atom": 16, "magnetic_order": "none"}, "run_times": {"this_property": ["Our DFT code, r²SCAN+rVV10 single point with Bader charges (18 atoms, 80 k-points): 28 s on 16 vCPUs (Intel Xeon)."]}}